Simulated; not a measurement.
{"formula": "Rb4PbO4", "space_group": "P-1", "property": "electronic permittivity and Born charges", "method": {"name": "HSE06 perturbation theory, with the ions held, on the structure from r²SCAN", "program": "dft", "known_error": "In our tests of HSE06 on 19 crystals without moments, the electronic permittivity was typically 2% from the measured one, and at worst 35% too low."}, "notes": ["The indices and the reflectance, at normal incidence, hold well below the gap and above the vibrations, and the polarisability is by Clausius and Mossotti's relation. A single permittivity is a mean over directions, and the single index and the reflectance follow from the mean electronic permittivity. The principal indices are listed lowest first, and the birefringence is their spread.", "Tensors have x along a and y in the plane of a and b, and a Born tensor is that of the atom at its site's listed position, with a row for each direction of the field. An element's sites are numbered in the structure's order.", "The structure's stability wasn't tested in HSE06.", "The values leave out spin–orbit coupling.", "The remaining notes are on the crystal's structure and ground state.", "The gap in r²SCAN is typically 20 to 30% too narrow, by our tests."], "caution": "Some of these results are doubtful; see the notes after them.", "structure": {"cell": {"a": 6.861, "b": 6.887, "c": 10.253, "alpha": 71.52, "beta": 78.94, "gamma": 66.95}, "sites": [["Rb", "2i", 0.2168, 0.4636, 0.1191], ["Rb", "2i", 0.2407, 0.2627, 0.5303], ["Rb", "2i", 0.2513, 0.9164, 0.3333], ["Rb", "2i", 0.2774, 0.0077, 0.9407], ["Pb", "2i", 0.2789, 0.6544, 0.7466], ["O", "2i", 0.0319, 0.8008, 0.8794], ["O", "2i", 0.121, 0.6645, 0.5893], ["O", "2i", 0.4648, 0.3413, 0.8545], ["O", "2i", 0.4707, 0.8457, 0.6899]], "relaxed_in": "r²SCAN", "starting_structure": "a calculated one from the Materials Cloud three-dimensional crystals database, as copied in the data set Massive Atomic Diversity"}, "values": {"electronic_permittivity": 2.88, "refractive_index": 1.7, "principal_refractive_indices": [1.68, 1.694, 1.719], "birefringence": 0.039, "reflectance_below_the_gap": 0.067, "electronic_polarisability_Å3_per_formula_unit": 19.4, "electronic_permittivity_tensor": [[2.92, -0.01, 0.05], [-0.01, 2.87, -0.03], [0.05, -0.03, 2.86]], "born_charges_e": [{"site": "Rb1", "mean": 1.18, "tensor": [[1.35, 0.06, 0.11], [0.02, 0.92, -0.11], [0.07, -0.11, 1.25]]}, {"site": "Rb2", "mean": 1.2, "tensor": [[1.14, -0.01, -0.03], [-0.05, 1.28, 0], [0.11, 0.09, 1.18]]}, {"site": "Rb3", "mean": 1.21, "tensor": [[1.18, -0.12, -0.02], [-0.08, 1.23, 0], [-0.08, -0.11, 1.23]]}, {"site": "Rb4", "mean": 1.23, "tensor": [[1.1, 0.03, 0.02], [0.1, 1.39, 0.12], [-0.04, 0.11, 1.19]]}, {"site": "Pb", "mean": 2.78, "tensor": [[2.85, 0.02, 0.07], [0, 2.73, -0.07], [0.09, -0.06, 2.77]]}, {"site": "O1", "mean": -1.91, "tensor": [[-1.9, 0.29, 0.16], [0.27, -1.88, -0.36], [0.2, -0.33, -1.95]]}, {"site": "O2", "mean": -1.89, "tensor": [[-1.92, -0.09, -0.4], [-0.16, -1.62, -0.16], [-0.53, -0.16, -2.12]]}, {"site": "O3", "mean": -1.89, "tensor": [[-1.61, 0.17, -0.17], [0.22, -2.31, 0.41], [-0.11, 0.33, -1.76]]}, {"site": "O4", "mean": -1.9, "tensor": [[-2.19, -0.36, 0.26], [-0.33, -1.74, 0.16], [0.28, 0.23, -1.77]]}]}, "ground_state": {"method": "r²SCAN", "program": "dft", "energy_above_hull_meV_per_atom": 0, "magnetic_order": "none"}, "notes_on_the_results": {"notes": ["Those differ slightly, which adds to the error of any difference between the runs, and can by itself fail a check.", "The field's k-mesh was a little too coarse. So HSE06's response is corrected by two thirds of the change that r²SCAN shows from that mesh to a converged one, since HSE06's electronic permittivity changed by about that share in our tests. Uncorrected, the mean electronic permittivity is 2.87."]}, "run_times": {"this_property": ["HSE06 single point (18 atoms, 12 k-points): 14 s on 16 vCPUs (AMD EPYC).", "HSE06 DFPT permittivity and Born charges with their ground state (18 atoms, 12 k-points): 9.6 min on 32 vCPUs (AMD EPYC).", "r²SCAN DFPT permittivity and Born charges with their ground state (18 atoms, 12 k-points): 52 s on 16 vCPUs (AMD EPYC).", "r²SCAN DFPT permittivity and Born charges with their ground state (18 atoms, 40 k-points, further k-points of its own for the field's response): 38 s on 16 vCPUs (AMD EPYC).", "Together these used 5.6 vCPU-hours."]}}